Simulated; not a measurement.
{"formula": "KNbO3", "space_group": "Pm-3m", "property": "relaxed structure and ground state", "method": {"name": "r²SCAN", "program": "VASP 6.6.1", "in_general": "The crystal is relaxed with density functional theory in VASP, a plane-wave PAW code, using r²SCAN, a meta-GGA functional, with spin. DFT starts from a learned potential's guess (PET-MAD or PET-OMat) where that lies near the starting structure, and from the starting structure too where the guess goes far. A few collinear magnetic orders are tried wherever a moment survives, and the relaxation keeps the starting symmetry unless such an order lowers it. All this is at 0 K, for perfectly ordered crystals, without zero-point energy, spin–orbit coupling, a Hubbard U or long-range dispersion forces. VASP gives the energies, forces and stresses, and our own optimiser moves the atoms and the cell, with the stress corrected for the finite cutoff."}, "values": {"volume_Å3_per_atom": 12.77, "density_g_per_cm3": 4.68, "formation_energy_eV_per_atom": -2.78, "cohesive_energy_eV_per_atom": 5.91, "band_gap_eV": 1.93, "least_direct_gap_eV": 2.62, "magnetic_order": "none"}, "structure": {"cell": {"a": 3.997}, "sites": [["K", "1a", 0, 0, 0], ["Nb", "1b", 0.5, 0.5, 0.5], ["O", "3c", 0, 0.5, 0.5]], "relaxed_in": "r²SCAN", "starting_structure": "a calculated one from the Materials Project", "before_relaxation": {"space_group": "Pm-3m", "cell": {"a": 4.09}, "sites": [["K", "1a", 0, 0, 0], ["Nb", "1b", 0.5, 0.5, 0.5], ["O", "3c", 0, 0.5, 0.5]]}}, "measured": ["Measured at an unlisted temperature, in space group Amm2: a = 3.971 Å, b = 5.697 Å and c = 5.720 Å (Katz and Megaw, Acta Crystallographica, 1967; COD 2310011). The relaxed volume is 1.3% smaller. The relaxed crystal is more symmetric than the measured one: its cell's shape differs by strains of up to 1.1%, and its atoms are displaced by up to 0.12 Å."], "notes_on_the_results": {"notes": ["Relaxed KNbO₃: space group Pm-3m, 5 atoms in the primitive cell, 12.77 Å³ per atom, 4.68 g/cm³", "Neighbours: K has 12 O at 2.83 Å [KO₁₂ cuboctahedron]. Nb has 6 O at 2.00 Å [NbO₆ octahedron]. O has 2 Nb at 2.00 Å (180° apart) and 4 K at 2.83 Å. The shortest K–Nb distance is 3.46 Å, K–K 4.00 Å and Nb–Nb 4.00 Å.", "Formation energy: −2.780 eV per atom, from bcc K (space group Im-3m), bcc Nb (space group Im-3m) and O₂ molecules.", "Magnetism: no moments survive from a start with parallel spins.", "Band gap (r²SCAN): 1.93 eV, indirect, from R to Γ. The least direct gap is 2.62 eV, at Γ."]}, "run_times": {"this_calculation": ["The learned potential PET-MAD, first guess at the structure, which DFT may not use (5 atoms): 11 s on 4 vCPUs (AMD EPYC).", "VASP, r²SCAN single point, 2 runs (5 atoms): 33 s (5×5×5 k-mesh, spin-polarised, light settings) and 42 s (500 k-points) on 4 vCPUs (Intel Xeon).", "The learned potential PET-OMat, finite-difference Hessian to precondition DFT's relaxation (5 atoms): 11 s on 4 vCPUs (AMD EPYC).", "VASP, r²SCAN relaxation (5 atoms, 5×5×5 k-mesh, 2 steps): 56 s on 4 vCPUs (Intel Xeon).", "VASP, r²SCAN single point with band energies (5 atoms, 128 k-points, bands at 49 k-points): 65 s on 4 vCPUs (Intel Xeon).", "Together these used 15 vCPU-minutes."]}}